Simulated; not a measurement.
{"formula": "CaPt2Al3", "space_group": "C2/m", "property": "orbital make-up of the electronic states", "method": {"name": "r²SCAN, with Löwdin's projections of the states", "program": "our DFT code", "known_error": "In our tests on 61 crystals, our DFT code and VASP agreed within 0.05 eV on a centre and 1 point on a share nine times in ten, but another choice of orbitals often changes a share by 10 to 60% of itself, and typically moves a centre by 0.1 eV, or by 0.3 for an early metal's d and 0.7 for a metal's p."}, "notes": ["Our DFT code projects the states on free atoms' orbitals, made orthogonal by Löwdin's method, and our own script averages over energy, so counts and shares are approximate.", "A shell's centre is the mean energy of the middle 80% of its filled states, over all its element's atoms, and its marks are the means around their 10% and 90% points. Its count includes its share of the bonds, so a formally empty shell has one too.", "Energies are from the Fermi level, and states are counted down to −12 eV, or −17 for Al 3p. A shell may have gaps between its marks, so its centre is a mean and needn't be a level. Weight in a distant band can pull a mark far out, and the centre too.", "Densities of states are of both spins, and are converged to about 5%, except beside narrow peaks and in dips. Those at the Fermi level are averaged over about 0.1 eV, so beside a steep edge they take in its tail.", "The rest of the states lies in shells that aren't named, such as most elements' outer s, or in no orbital, as between the atoms. Most metals' empty p shells aren't projected on, so their neighbours' counts and shares take in part of that weight.", "The empty d shell of Ca is projected on for the shares, and not for the counts.", "The d shell of Ca is wide enough to take in part of the neighbours' states, so its weight at the Fermi level can be too high.", "These states are calculated without spin–orbit coupling, which would split Pt 5d."], "values": {"filled_shells": {"Pt 5d": {"electrons_per_atom": 9.1, "centre_eV": -4.14, "lower_mark_eV": -5.6, "upper_mark_eV": -2.6}, "Al 3p": {"electrons_per_atom": 2.2, "centre_eV": -3.73, "lower_mark_eV": -7.6, "upper_mark_eV": -0.5}}, "states_at_the_fermi_level_per_eV_per_atom": 0.4, "mean_states_per_eV_per_atom_in_ranges_from_the_fermi_level": {"−1.5 to 0 eV": 0.4, "−0.3 to 0 eV": 0.36, "0 to 0.3 eV": 0.38, "0 to 1.5 eV": 0.37}, "shares_at_the_fermi_level_percent": {"Al 3p": 48, "Ca 3d": 16, "Pt 5d": 15, "the rest": 20}, "states_at_the_fermi_level_per_eV_per_atom_of_its_element": {"Ca 3d": 0.39, "Pt 5d": 0.18, "Al 3p": 0.39}}, "structure": {"cell": {"a": 14.474, "b": 4.199, "c": 8.242, "beta": 113.58}, "sites": [["Ca", "4i", 0.1451, 0, 0.0809], ["Pt", "4i", 0.1703, 0, 0.6364], ["Pt", "4i", 0.484, 0, 0.8281], ["Al", "4i", 0.0189, 0, 0.3447], ["Al", "4i", 0.3229, 0, 0.5546], ["Al", "4i", 0.3801, 0, 0.268]], "relaxed_in": "r²SCAN", "starting_structure": "a calculated one from the Alexandria database"}, "ground_state": {"method": "r²SCAN", "program": "our DFT code", "energy_above_hull_meV_per_atom": 65, "magnetic_order": "none"}, "notes_on_the_results": {"notes": ["Within 1.5 eV of the Fermi level the density of states, per eV and atom and averaged over about 0.1 eV, is highest (0.46) at +0.55 eV. Within 1.5 eV of the Fermi level it is lowest (0.28) at the upper end of that range.", "The remaining notes are on the crystal's structure and ground state.", "Another structure of this formula, one built by analogy with a form of CaPd₂Al₃, in space group P6/mmm, lies 41 meV per atom below the crystal."]}, "run_times": {"this_property": ["Our DFT code, r²SCAN single point with density of states, 2 runs (12 atoms, 405 k-points, 2,304-point k-mesh for the density of states): 72 to 86 s each on 16 vCPUs (Intel Xeon).", "Of these, the runs added for the analysis of the shells (methods run: r²SCAN) used 19 vCPU-minutes.", "Of these, the runs added for the analysis of the Fermi level (methods run: r²SCAN) used 23 vCPU-minutes.", "A calculation may also rest on runs that weren't added for it."]}}